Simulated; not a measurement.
{"formula": "Ba2YMn3O8", "space_group": "P4/mmm", "property": "relaxed structure and formation energy", "method": {"name": "r²SCAN+U (U = 1.7 eV on Mn)", "program": "dft", "known_error": "On oxides and halides with a U in our tests, it missed measured formation enthalpies by 0.03 eV per atom and volumes by 1% on average. Its competing phases and elements may have used any of our builds. Put on one zero, their energies agreed within 0.13 meV per atom in nine of ten, but about one magnetic run in fifty ended in another state."}, "notes": ["A learned potential took the relaxation's first steps, and DFT finished it. No distortion of lower symmetry was looked for, except any that an order of spins or orbitals brings, so the crystal may be unstable against one.", "The hull is built from a list of measured and predicted phases of these elements, in the same method. Most of those were relaxed by a learned potential and then loosely by DFT, which in a few left the potential's cell as it was.", "The energies of the metals with a U, and of O₂, F₂ and Cl₂, each have a shift that is fitted to measured formation enthalpies.", "The states at the Fermi level are averaged over about 0.1 eV.", "A label such as Mn1 counts that element's sites, in the structure's order.", "The formation energy is relative to bcc Ba, hcp Y (ferromagnetic in r²SCAN, unlike the real metal; the moments lower that metal by about 40 meV per Y atom), Mn's fitted energy and O₂'s fitted energy.", "Our list of phases has no other structure of this formula, so none was compared.", "The relaxed crystal is itself among the listed phases, one from the Materials Project.", "r²SCAN+U can choose the wrong magnetic order, or give one to a crystal that really has none."], "caution": "Some of these results are doubtful; see the notes after them.", "values": {"formation_energy_eV_per_atom": -2.725, "energy_above_hull_meV_per_atom": 9, "band_gap_eV": 0.0, "states_at_fermi_level_per_eV_per_atom": 0.11, "unenhanced_sommerfeld_coefficient_mJ_per_K2_per_mol_of_atoms": 0.26, "density_g_per_cm3": 6.1, "volume_Å3_per_atom": 12.76, "magnetic_order": "antiferromagnetic", "kind_of_order_is_decided_in_this_method": false, "net_moment_μB_per_formula_unit": 0.0, "dimensions_of_bonding": 3, "is_polar": false, "nearest_neighbours_Å": {"Mn–O": 1.96, "Y–O": 2.41, "Ba–O": 2.74}, "neighbours": {"Ba": "12 O (4 at 2.74, 4 at 2.77 and 4 at 3.17 Å) [BaO₁₂ cuboctahedron]", "Y": "8 O at 2.41 Å [YO₈ cube]", "Mn1": "6 O (4 at 1.96 and 2 at 1.99 Å) [MnO₆ octahedron]", "Mn2": "5 O (1 at 2.00 and 4 at 2.01 Å) [MnO₅ square pyramid]", "O1 and O2": "2 Mn at 1.96 to 2.00 Å (180° apart) and 4 Ba at 2.74 to 2.77 Å", "O3": "2 Mn at 2.01 Å (156° apart), 2 Y at 2.41 Å and 2 Ba at 3.17 Å"}, "shortest_distances_of_other_pairs_Å": {"Y–Mn": 3.32, "Ba–Mn": 3.37, "Mn–Mn": 3.64, "Ba–Ba": 3.83, "Ba–Y": 3.89, "Y–Y": 3.92}, "lowest_mixture_of_other_formulas": [{"formula": "Ba8Mn8O21", "space_group": "Pm", "share_of_atoms": 0.529, "formation_energy_eV_per_atom": -2.557, "structure_is_from": "the Materials Project"}, {"formula": "BaYMn2O5", "space_group": "P4/mmm", "share_of_atoms": 0.257, "formation_energy_eV_per_atom": -2.836, "structure_is_from": "the Materials Project"}, {"formula": "YMnO3", "space_group": "P6_3cm", "share_of_atoms": 0.214, "formation_energy_eV_per_atom": -3.046, "structure_is_from": "the Materials Project"}], "energy_above_that_mixture_meV_per_atom": 9}, "structure": {"cell": {"a": 3.923, "c": 11.612}, "sites": [["Ba", "2g", 0, 0, 0.335], ["Y", "1a", 0, 0, 0], ["Mn", "1d", 0.5, 0.5, 0.5], ["Mn", "2h", 0.5, 0.5, 0.1566], ["O", "2e", 0, 0.5, 0.5], ["O", "2h", 0.5, 0.5, 0.3288], ["O", "4i", 0, 0.5, 0.1203]], "relaxed_in": "r²SCAN+U (U = 1.7 eV on Mn)", "before_relaxation": {"source": "a calculated one from the Materials Project", "space_group": "P4/mmm", "cell": {"a": 3.977, "c": 11.852}, "sites": [["Ba", "2g", 0, 0, 0.3358], ["Y", "1a", 0, 0, 0], ["Mn", "1d", 0.5, 0.5, 0.5], ["Mn", "2h", 0.5, 0.5, 0.1571], ["O", "2e", 0, 0.5, 0.5], ["O", "2h", 0.5, 0.5, 0.3283], ["O", "4i", 0, 0.5, 0.1186]]}}, "notes_on_the_results": {"notes": ["Through its 12 O, Ba shares faces with 5 Ba, 1 Y and 8 Mn, and corners with 8 Ba and 4 Y. Through its 8 O, Y shares faces with 2 Ba, edges with 4 Y and 8 Mn, and corners with 8 Ba. Through its 6 O, Mn1 shares faces with 8 Ba, and corners with 6 Mn (Mn–O–Mn 180°). Through its 5 O, Mn2 shares faces with 4 Ba, edges with 4 Y, and corners with 5 Mn (Mn–O–Mn 156 to 180°).", "The Mn ions lie on a symmetry axis and, by a rough count from the net moment, may have their d level partly filled, and no run started from a Jahn–Teller distortion that alternates from ion to ion. So r²SCAN+U could have missed a gap that needs such a distortion, or an order of the orbitals or charges.", "Occupations of the d shells' natural orbitals, out of 1 for each spin, with U = 1.7 eV on Mn: Mn1, majority 1.00 × 3, 0.65, 0.60 and minority 0.23 × 2, 0.11 × 3; Mn2, majority 1.00, 0.99 × 2, 0.94, 0.70 and minority 0.17, 0.13, 0.08 × 2, 0.07.", "The electrons with a U may settle in several states, and this is the lowest that a search found in this cell.", "The crystal comes out as a metal with its U, which suits insulators: a U favours moments, and an order of charges or orbitals that would open a gap can be missed."]}, "run_times": {"relaxation_and_ground_state": ["r²SCAN+U single point, 15 runs (spin-polarised): from 9 s (14 atoms, 50 k-points) to 35 s (28 atoms, 25 k-points, light settings) on 4 vCPUs, summing to 5.5 min.", "r²SCAN+U single point, 15 runs (spin-polarised): from 11 s (28 atoms, 64 k-points, light settings) to 63 s (28 atoms, 324 k-points) on 16 vCPUs, summing to 6.5 min.", "r²SCAN+U search for the lowest filling of the orbitals, 2 runs (16 k-points, spin-polarised, light settings): 24 s (28 atoms) and 33 s (14 atoms) on 4 vCPUs (Intel Xeon).", "r²SCAN+U relaxation, 6 runs (spin-polarised): from 21 s (14 atoms, 196 k-points, 5 steps) to 98 s (28 atoms, 324 k-points, 6 steps) on 16 vCPUs (Intel Xeon), summing to 5.7 min.", "r²SCAN+U single point with band energies (28 atoms, 324 k-points, bands at 77 k-points, spin-polarised): 64 s on 16 vCPUs (Intel Xeon).", "Together these used 4.0 vCPU-hours."]}}